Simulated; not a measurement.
{"material": "amorphous Ti₄₈Ta₂₅Nb₇Te₂₀ oxide", "nominal_atomic_percent": {"Nb": 2.22, "O": 68.35, "Ta": 7.91, "Te": 6.33, "Ti": 15.19}, "how_its_cells_were_made": "The learned potential PET-MAD-S 1.6 cooled 6 melts of about 99 atoms (starting temperature 2900 to 3900 K) at 64 to 86 K/ps, with its pressure corrected to DFT's, to 45% of their starting temperature, and then to 300 K in a few ps. VASP, in r²SCAN+rVV10 without spin, then relaxed each glass's atoms and volume at 0 K. Springs kept the hot anions from pairing. So fast a quench leaves more disorder than a real glass has, and the composition may really crystallise or unmix.", "cell": "Number 6 of 6. One cell's values scatter about the glass's.", "atoms_in_the_cell": {"Nb": 2, "O": 69, "Ta": 8, "Te": 7, "Ti": 15}, "structure": {"method": "A learned potential's quench, last relaxed in r²SCAN+rVV10 by our DFT code.", "cubic_cell_side_angstrom": 11.01, "positions_angstrom": {"Nb": [[2.86, 2.7, 8.0], [2.9, 5.9, 10.91]], "O": [[7.95, 5.71, 5.43], [0.33, 3.69, 2.77], [9.54, 5.85, 3.18], [0.12, 8.17, 8.16], [6.55, 0.59, 6.45], [8.47, 7.08, 7.69], [3.99, 4.52, 0.61], [4.62, 8.76, 4.55], [8.48, 3.58, 2.19], [7.71, 1.21, 1.95], [0.29, 10.09, 4.24], [10.42, 5.74, 9.36], [2.95, 2.3, 5.65], [2.83, 8.42, 6.93], [1.74, 4.14, 9.54], [1.45, 7.15, 10.19], [1.82, 8.19, 3.88], [3.69, 10.96, 0.04], [9.49, 3.31, 4.6], [2.61, 1.58, 9.47], [9.49, 1.54, 6.62], [4.34, 1.55, 7.46], [4.59, 8.72, 9.94], [1.16, 4.23, 5.19], [3.65, 7.24, 0.85], [1.73, 9.85, 9.63], [0.09, 0.73, 9.62], [4.51, 3.62, 8.99], [8.88, 10.11, 6.13], [6.37, 5.42, 1.05], [1.52, 5.31, 1.1], [0.54, 1.53, 5.0], [3.51, 6.35, 8.98], [3.23, 4.44, 7.06], [0.12, 7.49, 1.65], [9.15, 0.68, 3.86], [7.87, 10.02, 0.72], [9.9, 8.58, 10.45], [3.32, 6.19, 5.01], [7.8, 1.83, 8.65], [9.27, 8.66, 3.25], [7.27, 7.99, 5.0], [10.37, 7.2, 5.61], [4.55, 0.77, 4.43], [3.2, 4.23, 3.07], [6.96, 10.06, 3.35], [6.75, 10.3, 9.0], [6.91, 2.67, 4.7], [6.2, 5.4, 9.18], [2.01, 9.54, 1.49], [0.45, 10.63, 6.99], [10.4, 10.38, 1.76], [8.11, 4.13, 9.88], [6.11, 2.2, 10.65], [6.4, 3.5, 7.14], [10.66, 3.62, 0.3], [10.11, 4.62, 7.02], [4.88, 9.48, 1.92], [5.93, 5.24, 3.62], [5.64, 5.88, 6.51], [9.21, 5.94, 0.57], [7.35, 7.66, 10.27], [2.31, 1.61, 2.87], [5.51, 2.73, 2.21], [5.81, 8.35, 7.48], [1.04, 2.62, 7.44], [1.27, 6.17, 7.34], [9.13, 10.25, 8.73], [4.76, 3.69, 5.18]], "Ta": [[7.46, 5.81, 10.66], [0.56, 9.06, 2.59], [5.22, 1.85, 5.75], [10.31, 6.5, 7.43], [6.63, 3.24, 9.04], [9.01, 7.12, 4.36], [10.82, 3.15, 5.94], [8.16, 0.4, 7.41]], "Te": [[2.37, 0.83, 4.55], [1.92, 3.46, 1.81], [5.95, 8.53, 3.23], [5.01, 9.76, 8.46], [5.97, 1.17, 1.2], [10.87, 3.8, 9.47], [1.73, 0.43, 10.72]], "Ti": [[3.69, 9.22, 0.62], [3.05, 7.95, 5.13], [10.34, 10.98, 5.47], [6.5, 4.56, 5.26], [10.71, 7.1, 10.94], [0.05, 10.16, 8.63], [8.34, 2.33, 3.6], [2.97, 4.43, 5.08], [1.94, 7.49, 8.26], [5.11, 4.48, 2.16], [4.64, 5.23, 8.05], [9.89, 4.53, 1.87], [6.95, 7.2, 6.64], [8.15, 9.3, 10.15], [8.69, 10.44, 2.44]]}}, "density": {"method": "The volume that VASP's r²SCAN+rVV10 gave after the learned potential's quench.", "known_error": "It was 4% from the measured density (root mean square) in 45 oxide glasses and dense films.", "g_per_cm3": 5.41}, "thermal_conductivity": {"method": "Calculated by the harmonic theory of Allen and Feldman, in r²SCAN+rVV10 without spin, by our plane-wave PAW DFT code. That relaxed the cell's atoms again at its volume, to 0.003 eV/Å, and found its force constants by perturbation theory, at 500 eV and Γ. They were interpolated to 4×4×4 wavevectors, with the long-ranged forces of the Born charges. A mode's diffusivity sums its couplings to the others by the heat flux, and we gave that sum's delta function a Gaussian's standard deviation of 1.1 meV, which is four spacings of the lower half of the modes. The modes have Bose–Einstein statistics, and the structure is frozen at every temperature. Anharmonicity, the long free paths of sound waves, any electrons' heat and a film's interfaces are left out.", "known_error": "It usually reads low, and it failed its check on films. For about 55 bulk oxide glasses at room temperature, it gave a median 0.8 of the measured value, and 0.65 to 1.1 for eight in ten. About a quarter of those were measured as diffusivities, which we multiplied by our own heat capacities. For 19 oxide and nitride films the median was 0.8 too, but that range was 0.5 to 1.6, and it predicted the changes between one laboratory's films no better than assuming none. In–Zn and In–Ga–Zn oxides read 0.45 to 0.75, and no oxide of Hf or Zr could be checked. Other temperatures are nearly unchecked, and the cold values can be much lower still, as Si₃N₄'s was at 100 K.", "at_300_k_w_per_m_k": 0.761, "along_x_y_and_z_at_300_k_w_per_m_k": [0.78, 0.659, 0.843], "by_temperature_w_per_m_k": {"100 K": 0.375, "150 K": 0.519, "200 K": 0.624, "250 K": 0.703, "300 K": 0.761, "400 K": 0.836, "500 K": 0.88, "600 K": 0.907}}, "dielectric_response": {"method": "Perturbation theory in r²SCAN+rVV10 by our DFT code, on a shifted 2×2×2 mesh, with the ions' part from the harmonic modes at Γ. One soft mode can dominate that part in a cell.", "known_error": "These weren't themselves checked against measurements. In 356 oxide cells both constants were a median 2% above those of a method in VASP, whose static constant erred by about 25% against measured oxides. That one was 1.6 to 1.8 times too high for five of nine films with much La or Zr, and only 0.4 to 0.6 of the four highest measured constants, those of Nb₂O₅, SrTa₂O₆, LaLuO₃ and a bismuth borate.", "electronic_dielectric_constant": 4.9, "static_dielectric_constant": 23.7, "mean_born_charges_e": {"Nb": 6.27, "O": -2.54, "Ta": 6.56, "Te": 4.52, "Ti": 5.26}}, "run_times": ["r²SCAN+rVV10 relaxation, perturbation theory with a field and Allen–Feldman sums in our DFT code (101 atoms): 676 s on 16 vCPUs (AMD EPYC)."]}